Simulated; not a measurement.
{"formula": "CaSnP4O12", "space_group": "C2/c", "property": "electric field gradients and quadrupole couplings", "method": {"name": "r²SCAN", "program": "dft", "known_error": "In our tests on 74 crystals, 83 quadrupole couplings of various elements lay typically 10% from the measured ones, and within 25% four times in five, though small ones can be far off."}, "notes": ["The gradients are for atoms at rest. Vzz is the tensor's principal value of largest size. A coupling is the size of eQVzz/h, for the isotope's tabulated quadrupole moment Q (Stone, IAEA, INDC(NDS)-0833, 2021). A site's number counts its element's sites in the structure's order.", "Spin–orbit coupling is left out, which can move the gradients at and beside Sn. In our tests it moved some heavy elements' by next to nothing, and Bi's in Bi₂Se₃ by over half.", "The remaining notes are on the crystal's structure and ground state.", "The gap in r²SCAN is typically 20 to 30% too narrow, by our tests.", "With spin–orbit coupling a gap in r²SCAN is usually too narrow, so it needn't be nearer the real one than the gap without."], "caution": "Some of these results are doubtful; see the notes after them.", "values": {"sites": {"Ca": {"Vzz_1e21_V_per_m2": 1.22, "asymmetry": 0.86, "isotope": "43Ca", "quadrupole_coupling_size_MHz": 1.2, "highest_NQR_line_MHz": 0.238}, "Sn": {"Vzz_1e21_V_per_m2": -1.76, "asymmetry": 0.9}, "P1": {"Vzz_1e21_V_per_m2": -7.51, "asymmetry": 0.59}, "P2": {"Vzz_1e21_V_per_m2": -7.23, "asymmetry": 0.72}, "O1": {"Vzz_1e21_V_per_m2": 8.6, "asymmetry": 0.35, "Vzz_axis": "towards a neighbouring P", "isotope": "17O", "quadrupole_coupling_size_MHz": 5.32, "highest_NQR_line_MHz": 1.56}, "O2": {"Vzz_1e21_V_per_m2": 8.29, "asymmetry": 0.16, "Vzz_axis": "towards a neighbouring P", "isotope": "17O", "quadrupole_coupling_size_MHz": 5.13, "highest_NQR_line_MHz": 1.53}, "O3": {"Vzz_1e21_V_per_m2": 14.2, "asymmetry": 0.31, "Vzz_axis": "at 20° to its shortest bond (to P)", "isotope": "17O", "quadrupole_coupling_size_MHz": 8.8, "highest_NQR_line_MHz": 2.59}, "O4": {"Vzz_1e21_V_per_m2": 14.1, "asymmetry": 0.23, "Vzz_axis": "at 20° to its shortest bond (to P)", "isotope": "17O", "quadrupole_coupling_size_MHz": 8.71, "highest_NQR_line_MHz": 2.59}, "O5": {"Vzz_1e21_V_per_m2": 8.75, "asymmetry": 0.32, "Vzz_axis": "towards a neighbouring P", "isotope": "17O", "quadrupole_coupling_size_MHz": 5.41, "highest_NQR_line_MHz": 1.59}, "O6": {"Vzz_1e21_V_per_m2": 9.29, "asymmetry": 0.09, "Vzz_axis": "towards a neighbouring P", "isotope": "17O", "quadrupole_coupling_size_MHz": 5.75, "highest_NQR_line_MHz": 1.72}}}, "structure": {"cell": {"a": 12.969, "b": 8.772, "c": 11.064, "beta": 120.56}, "sites": [["Ca", "4e", 0, 0.5277, 0.25], ["Sn", "4c", 0.25, 0.25, 0], ["P", "8f", 0.005, 0.231, 0.4782], ["P", "8f", 0.184, 0.0057, 0.68], ["O", "8f", 0.0321, 0.2687, 0.9164], ["O", "8f", 0.0429, 0.3561, 0.4205], ["O", "8f", 0.1022, 0.1425, 0.1523], ["O", "8f", 0.1069, 0.1029, 0.5397], ["O", "8f", 0.2065, 0.4554, 0.8232], ["O", "8f", 0.1998, 0.0846, 0.8061]], "relaxed_in": "r²SCAN", "starting_structure": "a calculated one from the Materials Project"}, "ground_state": {"method": "r²SCAN", "program": "dft", "energy_above_hull_meV_per_atom": 56, "magnetic_order": "none"}, "notes_on_the_results": {"notes": ["By Löwdin's projections, O3's p orbital along the axis of Vzz holds 1.47 electrons, and the two across it 1.81 each on average; O4's p orbital along the axis of Vzz holds 1.48 electrons, and the two across it 1.82 each on average; O6's p orbital along the axis of Vzz holds 1.54 electrons, and the two across it 1.78 each on average. These counts move charge from anions to cations, so they compare only between sites with like neighbours, and to about 0.03 electron. In our tests such counts followed large changes of a gradient, but not always those of about 10%.", "Where the asymmetry is near 1, Vzz's sign and axis say little.", "The remaining notes are on the crystal's structure and ground state.", "The crystal's relaxation moved far from the starting structure."]}, "run_times": {"this_property": ["r²SCAN single point with electric field gradients (36 atoms, 75 k-points): 13 s on 16 vCPUs (AMD EPYC).", "r²SCAN single point (36 atoms, 75 k-points): 26 s on 16 vCPUs (AMD EPYC).", "Together these used 10 vCPU-minutes."]}}